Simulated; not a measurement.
{"property": "how strain changes a hop's barrier", "host": "crystalline InGaZnO4 with Ga and Zn ordered", "formula": "InGaZnO4", "defect": "an interstitial Au", "symbol": "Au_i", "method": "Plane-wave PAW DFT, in a supercell of 168 sites with one k-point away from Γ, Gaussian smearing of 0.01 eV and no symmetry, at 0 K and without vibrations, dispersion or spin–orbit coupling. The starts are the lowest form and the highest saddle of the lowest path for long-range travel that a search with elastic bands had found in r²SCAN, without strain and with an older build. r²SCAN relaxed the atoms to 0.005 eV/Å without strain, and to 0.01 at each strain of the series. The saddle, to twice those forces, came from a minimum-mode search that tested its curvature and order once but not its ends, and was mostly followed by relaxations across that mode and our own Newton steps along it. HSE06 and PBEsol each moved the atoms again, without strain. Each method has its own lattice and elastic constants, and its cutoff's middle is 570 eV in r²SCAN, 510 eV in HSE06 and 510 eV in PBEsol. Each relaxed cell was searched for lower electronic states. A strained one starts from the unstrained structure and magnetic order, so another form may come lower under strain. Dipoles come from the stress less the perfect supercell's, averaged over the defect's own symmetry. Charged formation energies have Kumagai and Oba's correction, with r²SCAN's static permittivity and its slope in the strain. Their dipoles take the band edge's own slope, in place of the program's estimated offset. A barrier is a plain difference of energies.", "known_error": "This kind missed its check against measurements. The main methods missed five measured migration volumes, all small, by 93% of their mean size on average. Only one was in a host with a gap, germanium, where r²SCAN has the right sign but over twice the size. No saddle's anisotropy was checked. A migration volume can depend on the supercell's size, mostly in oxides and Ge. In r²SCAN a larger supercell changed 13 of 77 migration volumes by over 10% and 0.5 Å³, with a median of 19% among those. Ten of them were among the 32 in oxides, and two among the five in Ge.", "definitions": "Strain and stress are positive in tension. The conventional cell's a lies along x and its b in the plane of x and y, and tensors are listed as xx, yy, zz, yz, xz and xy. The elastic dipole is minus the formation energy's slope in the strain, with the atoms' chemical potentials fixed. The relaxation volume is that energy's slope in the pressure, where 1 Å³ is 6.24 meV/GPa. It's the crystal's change of volume at a fixed number of sites. An atom's listed neighbours are only its nearest, and may leave out bonds that are over about a tenth longer. A charged defect's values depend on where its electrons go, and have the Fermi level tied to the valence band's top unless they name the conduction band. Where a strain splits either edge, dipoles and slopes take its mean. The barrier is the saddle's energy over the lowest form's, which needn't lie beside it, and leaves out the defect's formation. The migration dipole is the saddle's less the mean over the lowest form's orientations, and a positive migration volume means that pressure raises the barrier. Under biaxial strain the crystal is a film on the named plane with a free face, and under uniaxial stress a bar along the named direction with free sides, both by linear elasticity.", "notes": ["In the search its energy depended noticeably on the supercell's size.", "Another form lay within 0.15 eV of the lowest, and could fall below it under strain.", "Another path's top lay within 0.15 eV of this saddle, and could come lower under strain.", "This charge needn't be the stable one at a given Fermi level.", "Without strain, one such path runs only along one line, or any equivalent one, and the search found none as low that spreads further."], "host_crystal": {"space_group": "P2/m", "a_b_c_Å": {"r²SCAN": [5.758, 3.296, 8.828], "HSE06": [5.751, 3.292, 8.862], "PBEsol": [5.761, 3.3, 8.824]}, "β_in_r²SCAN_degrees": 103.1, "volume_per_atom_Å3": {"r²SCAN": 11.65, "HSE06": 11.67, "PBEsol": 11.67}, "bulk_modulus_GPa": {"r²SCAN": 176, "HSE06": 171, "PBEsol": 168}, "elastic_constants_in_r²SCAN_GPa": {"C11": 273, "C12": 148, "C13": 137, "C15": 7, "C22": 276, "C23": 134, "C25": -10, "C33": 220, "C35": 2, "C44": 71, "C46": -10, "C55": 70, "C66": 61}, "band_gap_eV": {"r²SCAN": 1.79, "HSE06": 3.03, "PBEsol": 1.14}, "gap_under_pressure_meV_per_GPa": {"r²SCAN": 19.7, "HSE06": 23.1, "PBEsol": 20.7}}, "lowest_form": {"charge": 1, "net_spin_μB": 0, "structure_in_r²SCAN": {"point_group_within_0.1_Å": "2/m", "in_words": "One Au lies between the sites, with 2 O at 1.96 Å and 2 Zn at 2.43 Å. The host's other largest moves are Zn by 0.87 Å, Zn by 0.87 Å, O by 0.51 Å and O by 0.51 Å.", "nearest_atoms_Å": ["Au 0.00 0.00 0.00", "O 1.45 0.00 -1.32", "O -1.45 0.00 1.32", "Zn -1.69 0.01 -1.74", "Zn 1.69 -0.01 1.74"]}, "Bader_charges_and_volumes_in_r²SCAN": "Au +0.38 e and 19.5 Å³; the perfect host's Ga +1.97 e and 8.1 Å³; the perfect host's In +1.96 e and 11.7 Å³; the perfect host's O -1.32 e and 13.0 Å³; the perfect host's Zn +1.34 e and 9.9 Å³", "elastic_dipole_eV": {"r²SCAN": [34.3, 21.0, 30.8, 0.0, -3.0, 0.0], "HSE06": [34.4, 20.3, 32.7, 0.0, -2.2, 0.0], "PBEsol": [32.1, 19.1, 28.3, 0.0, -2.8, 0.0]}, "relaxation_volume_Å3": {"r²SCAN": 26.6, "HSE06": 28.3, "PBEsol": 25.5}, "relaxation_volume_with_the_Fermi_level_at_the_conduction_band_Å3": {"r²SCAN": 29.8, "HSE06": 32.0, "PBEsol": 28.9}}, "saddle": {"charge": 1, "net_spin_μB": 0, "structure_in_r²SCAN": {"point_group_within_0.1_Å": "m", "in_words": "One Au lies between the sites, with 1 O at 1.99 Å, 2 O at 2.34 to 2.35 Å, 2 In at 2.59 Å and 1 Ga at 2.59 Å. One O has 1 Ga at 1.90 Å, 1 Au at 1.99 Å and 1 In at 2.10 Å, and lies 0.84 Å from a site of O, which in the perfect crystal has 4 neighbours at a mean 2.15 Å. The host's other largest moves are In by 0.52 Å, In by 0.50 Å, Ga by 0.45 Å and O by 0.41 Å.", "nearest_atoms_Å": ["O -0.99 0.00 -0.12", "Au 0.99 0.00 0.12", "Ga -0.54 -0.01 -1.97", "In -2.32 -0.01 1.51", "O 2.62 -1.65 0.49", "O 2.63 1.62 0.51", "O -2.42 -0.02 -2.19", "In 0.70 1.79 1.97", "In 0.71 -1.82 1.95"]}, "Bader_charges_and_volumes_in_r²SCAN": "Au +0.34 e and 16.7 Å³; O -1.12 e and 12.2 Å³", "elastic_dipole_eV": {"r²SCAN": [23.5, 16.3, 30.7, 0.0, 5.4, 0.0], "HSE06": [22.9, 15.8, 29.8, 0.0, 5.6, 0.0], "PBEsol": [21.9, 15.1, 28.7, 0.0, 4.8, 0.0]}, "relaxation_volume_Å3": {"r²SCAN": 22.8, "HSE06": 23.2, "PBEsol": 22.0}, "relaxation_volume_with_the_Fermi_level_at_the_conduction_band_Å3": {"r²SCAN": 25.9, "HSE06": 26.9, "PBEsol": 25.3}}, "hop": {"largest_moves_between_its_ends": "Au by (0.0, -1.8, 0.0) Å, In by (0.0, 0.0, 1.0) Å and In by (0.0, 0.0, -1.0) Å", "barrier_eV": {"r²SCAN": 1.0, "HSE06": 0.96, "PBEsol": 0.84}, "migration_dipole_eV": {"r²SCAN": [-10.8, -4.6, -0.1, 0.0, 8.4, 0.0], "HSE06": [-11.5, -4.4, -2.9, 0.0, 7.8, 0.0], "PBEsol": [-10.2, -3.9, 0.3, 0.0, 7.6, 0.0]}, "migration_volume_Å3": {"r²SCAN": -3.8, "HSE06": -5.1, "PBEsol": -3.6}, "slopes_of_the_barrier": {"meV_per_%_of_biaxial_strain": {"(0 0 1)": {"r²SCAN": 146, "HSE06": 116, "PBEsol": 139}}, "meV_per_%_of_strain_under_uniaxial_stress": {"[1 0 0]": {"r²SCAN": 104, "HSE06": 99, "PBEsol": 101}}}, "classical_rates_with_an_assumed_prefactor_of_1e13_per_s": {"at_400_°C": {"log10_of_hops_per_s": {"r²SCAN": 5.5, "HSE06": 5.8, "PBEsol": 6.7}, "factor_at_1_GPa_of_pressure": {"r²SCAN": 1.5, "HSE06": 1.7, "PBEsol": 1.5}, "range_of_the_methods_in_decades": 1.2}}}, "agreement_of_the_methods": "Each of the defect's volumes and slopes has 3 methods. Of the 7 that aren't close to zero, they agree on every sign, and their range is a median 10% of the largest size.", "series_in_r²SCAN": {"hydrostatic_pressure": {"volume_change_%": [-1.5, 0.0, 1.5], "pressure_GPa": [2.74, 0.0, -2.53], "lowest_form": {"mean_distance_from_Au_to_its_2_nearest_O_Å": [1.961, 1.963, 1.966]}, "saddle": {"mean_distance_from_Au_to_its_1_nearest_O_Å": [1.992, 1.994, 1.996]}, "barrier_eV": [0.942, 1.0, 1.069]}, "biaxial_strain_on_(0 0 1)": {"strain_%": [-2.0, -1.0, 0.0, 1.0, 2.0], "stress_GPa": [-5.51, -2.65, 0.0, 2.46, 4.73], "volume_change_per_unit_strain": 0.77, "lowest_form": {"mean_distance_from_Au_to_its_2_nearest_O_Å": [1.959, 1.961, 1.963, 1.967, 1.971]}, "saddle": {"mean_distance_from_Au_to_its_1_nearest_O_Å": [1.977, 1.985, 1.994, 2.005, 2.017]}, "barrier_eV": [0.737, 0.858, 1.0, 1.147, 1.292]}, "uniaxial_stress_along_[1 0 0]": {"strain_%": [-1.0, 0.0, 1.0], "stress_GPa": [-1.65, 0.0, 1.64], "volume_change_per_unit_strain": 0.25, "lowest_form": {"mean_distance_from_Au_to_its_2_nearest_O_Å": [1.964, 1.963, 1.963]}, "saddle": {"mean_distance_from_Au_to_its_1_nearest_O_Å": [1.99, 1.994, 1.998]}, "barrier_eV": [0.897, 1.0, 1.103]}}, "run_times": ["r²SCAN relaxation and search for lower states of the perfect supercell, in the DFT code (168 atoms): 88 s on 16 vCPUs (AMD EPYC).", "r²SCAN relaxation and search for lower states, in the DFT code (169 atoms): 112 s on 16 vCPUs (AMD EPYC).", "r²SCAN relaxations and searches for lower states under strain of the perfect supercell, in the DFT code, 3 runs (168 atoms): 141 to 273 s each on 16 vCPUs (AMD EPYC).", "r²SCAN relaxations and searches for lower states under strain, in the DFT code (169 atoms): 1,230 s on 16 vCPUs (AMD EPYC).", "r²SCAN saddle search and search for lower states, in the DFT code (169 atoms): 442 s on 16 vCPUs (AMD EPYC).", "r²SCAN saddle searches and searches for lower states under strain, in the DFT code (169 atoms): 877 s on 16 vCPUs (AMD EPYC).", "HSE06 relaxation and search for lower states of the perfect supercell, in the DFT code (168 atoms): 39 s on one H100.", "HSE06 relaxation and search for lower states, in the DFT code (169 atoms): 35 s on one H200.", "HSE06 saddle search and search for lower states, in the DFT code (169 atoms): 35 s on one H200.", "PBEsol relaxation and search for lower states of the perfect supercell, in the DFT code (168 atoms): 95 s on 8 vCPUs (AMD EPYC).", "PBEsol relaxation and search for lower states, in the DFT code (169 atoms): 104 s on 8 vCPUs (AMD EPYC).", "PBEsol saddle search and search for lower states, in the DFT code (169 atoms): 249 s on 8 vCPUs (Intel Xeon)."]}